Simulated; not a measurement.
{"formula": "Na3Dy3HfS8", "space_group": "R-3m", "property": "effective masses", "method": {"name": "r²SCAN without spin–orbit coupling or phonons, as the bare bands' conductivity masses, averaged over each edge's carriers at 300 K", "program": "Our DFT code and BoltzTraP2 26.3.1", "known_error": "We have no test with 4f electrons in the core, and in our tests against HSE06 with spin–orbit coupling, r²SCAN's mean masses were 8% off for the electrons of 12 semiconductors and 13% off for the holes of nine, which were mostly too light."}, "notes": ["A carrier's mass is the harmonic mean over directions.", "The distance to the next band is the least at one k-point, among the states within 0.1 eV of the edge.", "Real 4f levels, which are left out, can lie within the gap, and then take the place of a band edge.", "Spin–orbit coupling splits a degenerate valence top, and can make the holes' density-of-states mass lighter.", "The remaining notes are on the crystal's structure and ground state.", "Dy is calculated as trivalent, with its 4f electrons held in the core, so their moment and levels are left out. Its PAW file is pslibrary's, regenerated with an added f projector that was set by agreement with VASP.", "The gap in r²SCAN is usually too narrow, but the 4f levels that are left out, above all Pr's and Tb's, can really lie inside a wide gap, and make the real one narrower still.", "The ground state's values with spin–orbit coupling are our DFT code's without it, plus the changes that VASP finds in r²SCAN, since our DFT code can't add it with our PAW files that hold 4f electrons in the core."], "structure": {"cell": {"a": 7.821, "c": 19.986}, "sites": [["Na", "9d", 0.5, 0, 0.5], ["Dy", "9e", 0.5, 0, 0], ["Hf", "3a", 0, 0, 0], ["S", "6c", 0, 0, 0.2572], ["S", "18h", 0.1572, 0.8428, 0.0725]], "relaxed_in": "r²SCAN", "starting_structure": "a calculated one from the Alexandria database"}, "values": {"electron_mass_mₑ": 0.66, "electron_masses_by_direction_mₑ": {"in the ab plane": 0.5, "along c": 1.8}, "electron_density_of_states_mass_mₑ": 0.71, "effective_density_of_conduction_states_at_300_K_per_cm3": 1.5e+19, "conduction_bottom_at": "Γ", "distance_to_the_next_conduction_band_eV": 0.17, "hole_mass_mₑ": 0.92, "hole_masses_by_direction_mₑ": {"in the ab plane": 0.65, "along c": 4.7}, "hole_density_of_states_mass_mₑ": 2.2, "effective_density_of_valence_states_at_300_K_per_cm3": 8e+19, "valence_top_at": "Γ", "distance_to_the_next_valence_band_eV": 0.0}, "ground_state": {"method": "r²SCAN", "program": "our DFT code", "energy_above_hull_meV_per_atom": 0, "magnetic_order_without_4f_moments": "none"}, "notes_on_the_results": {"notes": ["Two bands meet at the valence top, to within 5 meV."]}, "run_times": {"this_property": ["Our DFT code, r²SCAN single point with band energies, 2 runs (15 atoms, 3×3×3 k-mesh): 11 s (bands at 1 k-point) and 29 s (bands at 28 k-points) on 4 vCPUs (Intel Xeon).", "Our DFT code, r²SCAN single point with band energies, 5 runs (15 atoms, 3×3×3 k-mesh): from 9 s (bands at 65 k-points) to 23 s (bands at 320 k-points) on 16 vCPUs, summing to 76 s.", "BoltzTraP2, band interpolation and Boltzmann transport (15 atoms, 6 bands, 484 irreducible k-points): 16 s on 4 vCPUs (Intel Xeon).", "Together these used 24 vCPU-minutes."]}}